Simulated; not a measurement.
{"formula": "NaBH4", "space_group": "P4_2/nmc", "property": "doping limits", "method": {"name": "r²SCAN supercells of the charged native defects, at one k-point, corrected for their size, and set against HSE06's band edges", "program": "VASP 6.6.1, with our DFT code for the band edges and the permittivity, and pydefect 0.10.1 for the correction", "known_error": "Where two crystals' limits differed by 0.75 eV or more, the one with the lower value had reached the higher measured carrier density in 26 of 26 p-type pairs, mostly against three oxides, and 36 of 47 n-type ones, and in wide gaps the limits can be too hopeful by 0.7 eV or more."}, "notes": ["A limit is the Fermi level at which the first of these native defects costs nothing, and says nothing of whether a dopant dissolves or is shallow.", "The remaining notes are on the crystal's structure and ground state.", "The gap in r²SCAN is typically 20 to 30% too narrow, by our tests."], "caution": "Some of these results are doubtful; see the notes after them.", "structure": {"origin_choice": 2, "cell": {"a": 4.294, "c": 5.803}, "sites": [["Na", "2a", 0.75, 0.25, 0.75], ["B", "2b", 0.75, 0.25, 0.25], ["H", "8g", 0.25, 0.5175, 0.6295]], "relaxed_in": "r²SCAN", "starting_structure": "a calculated one from the Materials Project"}, "values": {"host_band_gap_eV": 7.62, "p_type_limit_above_valence_band_eV": 4.69, "n_type_limit_below_conduction_band_eV": 1.44, "growth_for_these_limits": "the one that needs the least gas", "are_only_lower_bounds": true}, "ground_state": {"method": "r²SCAN", "program": "our DFT code", "energy_above_hull_meV_per_atom": 0, "magnetic_order": "none"}, "notes_on_the_results": {"notes": ["The limits are from vacancies of Na, B and H; the vacancy of a whole BH₄ ion; interstitial Na, B and H; the antisites Na on H, B on H and H on B. Net charges are in brackets, with any spin. With its electrons paired, each is taken at its usual charges, or, if it has none, at growing charges of both signs, up to one that is too great for it, and beyond 4 only as far as its ions' full charges lead. Unpaired electrons are tried where one of those states has a level for them. A listed state needn't be the defect's stable one anywhere in the gap, and at a high charge may include carriers that the host traps beside it. No molecular ion was calculated as an interstitial. The supercell has 96 atoms, and its images lie 10.4 Å apart. There, at one mean-value k-point, away from Γ, VASP relaxed 32 defect structures with PBEsol, and then, with r²SCAN, each defect's best at each charge that it held. A relaxation stops, often at its first step in the second functional, once it is predicted to gain under 4 meV more in the first or 8 meV in the second, and that gain is counted. One that runs out of steps may have up to 50 meV left. The size correction (after Kumagai and Oba) uses a static permittivity of 4.9 to 7.6 by axis.", "Aligned by the mean electrostatic potential, HSE06's valence-band top lies 0.55 eV below r²SCAN's, and its conduction-band bottom 0.25 eV above r²SCAN's, whose gap is 6.82 eV with the supercell's settings. The chemical potentials are bounded by the crystal's competing phases, calculated in our DFT code with r²SCAN at 0 K, and by H₂ at 1000 K and 1 bar, with free energies from CODATA and the NIST-JANAF tables. Any lower form of its own formula is ignored.", "p-type limit: 4.69 eV, counted from the valence-band top into the gap. With the Fermi level there, the BH₄ vacancy (+) costs nothing. This is with chemical potentials, counted from the elements at 0 K, of −0.10 eV for Na, −0.29 eV for B and −0.48 eV for H, in equilibrium with solid NaH from the Materials Project and solid Na₂B₁₂H₁₂ from the Materials Project. By these energies the crystal can't form from H₂ at 1000 K and 1 bar (−0.71 eV for H), so the growth that needs the least of that gas is taken, whether or not it is the best. For p-type doping it is usually the worst.", "In that growth, with the Fermi level at the valence-band top, the formation energies, in the order in which the donors would pin it, are −4.69 eV for the BH₄ vacancy (+), −3.75 eV for interstitial Na (+), −1.92 eV for the H vacancy (+), −3.54 eV for B on H (2+), −4.32 eV for interstitial B (3+), −1.39 eV for interstitial H (+), −3.36 eV for B on H (3+, spin 1/2), −2.16 eV for interstitial B (2+, spin 1/2) and 0.94 eV for B on H (+, spin 1/2). Where a defect costs more at a greater charge, by these energies it never takes that charge with the Fermi level in the gap. For Na on H (2+), Na on H (4+) and B on H (4+) there is only a rough estimate from PBEsol, by which each would pin the Fermi level later. Around the BH₄ vacancy (+), its 6 nearest Na (at first 2.90 to 3.04 Å away) move about 0.2 Å outwards, counted from where the ion's middle was.", "n-type limit: 1.44 eV, counted from the conduction-band bottom into the gap. With the Fermi level there, the Na vacancy (−) costs nothing. This is in the same growth.", "In that growth, with the Fermi level at the conduction-band bottom, the formation energies, in the order in which the acceptors would pin it, are −1.44 eV for the Na vacancy (−), −0.79 eV for the H vacancy (−), −0.40 eV for interstitial H (−), −0.19 eV for H on B (2−), 3.18 eV for B on H (3−, spin 1/2), 2.63 eV for B on H (2−), 2.29 eV for H on B (−, spin 1/2) and 2.85 eV for B on H (−, spin 1/2). Where a defect costs more at a greater charge, by these energies it never takes that charge with the Fermi level in the gap. For the B vacancy (3−), a lower form of B on H (2−) and B on H (4−) there is only a rough estimate from PBEsol, by which each would pin the Fermi level later. Around the Na vacancy (−), its 12 nearest H (at first 2.42 to 2.53 Å away) move about 0.05 Å outwards, and its 2 nearest B (at first 2.90 Å away) move about 0.1 Å outwards.", "HSE06 often falls short in a gap this wide. DD-RSH-CAM, a hybrid whose exact exchange follows the crystal's screening in r²SCAN, puts the band edges 9.9 eV apart, by our DFT code and without spin–orbit coupling. With its edges in place of HSE06's, the same defects would give a p-type limit of 6.20 eV and an n-type limit of 2.26 eV. That can't be trusted across so large a difference, but the limits from HSE06 are probably too hopeful.", "Na on H (2−) and Na on H (−) are left out, since each doesn't hold that charge here, and gives electrons to the conduction band or to distant atoms. Whether a defect holds a charge was tested only in PBEsol or r²SCAN, so a state that is left out might be held with the Fermi level between r²SCAN's band edge and HSE06's.", "The remaining notes are on the crystal's structure and ground state.", "The crystal's relaxation began in space group P-42_1c with 12 atoms in the primitive cell, and ended within 0.03 Å of the higher symmetry of space group P4_2/nmc."]}, "run_times": {"this_property": ["Our DFT code, r²SCAN single point, 2 runs (12 atoms): 4 s (96 k-points) and 6 s (360 k-points) on 4 vCPUs (Intel Xeon).", "Our DFT code, HSE06 single point with band energies (12 atoms, 54 k-points, bands at 4 k-points): 17 s on 16 vCPUs (AMD EPYC).", "Our DFT code, r²SCAN single point with band energies (12 atoms, 245 k-points, bands at 4 k-points): 5 s on 4 vCPUs (Intel Xeon).", "Our DFT code, r²SCAN DFPT Γ-point phonons, permittivity and Born charges with their ground state (12 atoms, 96 k-points, further k-points of its own for the field's response): 15 s on 16 vCPUs (AMD EPYC).", "pydefect, finite-size charge corrections, 49 runs: 2 to 4 s each on 4 vCPUs, summing to 2.2 min.", "Our DFT code, r²SCAN DFPT permittivity and Born charges with their ground state (12 atoms, 96 k-points, further k-points of its own for the field's response): 11 s on 4 vCPUs (Intel Xeon).", "Our DFT code, RPA@r²SCAN dielectric matrix at one q-point with its ground state (12 atoms, 4 k-points, 960 empty bands, 150 eV screening cutoff): 5 s on 16 vCPUs (AMD EPYC).", "Our DFT code, DD-RSH-CAM single point (12 atoms, 54 k-points): 11 s on 16 vCPUs (AMD EPYC).", "Our DFT code, DD-RSH-CAM's screened stand-in single point with band energies (12 atoms, 54 k-points, bands at 4 k-points): 10 s on 16 vCPUs (AMD EPYC).", "Its runs, timed or not, include those on the perfect crystal, and any on an element, but not those behind its hull of competing phases."]}}